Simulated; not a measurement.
{"formula": "BaRhIrSn2", "space_group": "P4/nmm", "property": "band gap", "method": {"name": "HSE06, without phonons or spin–orbit coupling", "program": "dft", "known_error": "In our tests HSE06 closed several narrow gaps, of up to 0.3 eV, and an optical one of 0.75 eV. A zero can also be false where the real crystal has a lower symmetry."}, "structure": {"origin_choice": 2, "cell": {"a": 4.657, "c": 10.753}, "sites": [["Ba", "2c", 0.25, 0.25, 0.2453], ["Rh", "2a", 0.75, 0.25, 0], ["Ir", "2c", 0.25, 0.25, 0.6279], ["Sn", "2b", 0.75, 0.25, 0.5], ["Sn", "2c", 0.25, 0.25, 0.8788]], "relaxed_in": "r²SCAN", "starting_structure": "a calculated one from the Open Quantum Materials Database"}, "values": {"band_gap_eV": 0.0, "band_gap_with_spin_orbit_eV": null}, "ground_state": {"method": "r²SCAN", "program": "dft", "energy_above_hull_meV_per_atom": 3, "band_gap_eV": 0.0, "band_gap_with_spin_orbit_eV": 0.0, "magnetic_order": "none"}, "notes_on_the_results": {"notes": ["HSE06 with spin–orbit coupling wasn't run, since so plain a metal would have no gap with it either."]}, "run_times": {"this_property": ["HSE06 single point with band energies (10 atoms, 64 k-points, bands at 6 k-points): 25 s on 16 vCPUs (AMD EPYC)."]}}